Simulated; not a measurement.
{"formula": "CoCl2", "space_group": "R-3m", "property": "the band gap in LAK, TASK, mTASK or HLE17, semilocal stand-ins for a hybrid", "method": {"name": "a meta-GGA made for gaps, starting from the crystal as relaxed in r²SCAN+U+rVV10 (U = 2.3 eV on Co)", "program": "VASP 6.6.1", "settings": {"functional": "mTASK"}, "run_in": "mTASK", "in_general": "Each meta-GGA is self-consistent on the ground state's structure and magnetic order, without spin–orbit coupling. Against measured gaps, our mean signed errors for s–p semiconductors and for insulators over 4.5 eV were: TASK +0.1 and −0.5 eV, mTASK +0.4 and +0.5, LAK −0.2 and −2.4, HLE17 −0.3 and −1.7, and r²SCAN −0.6 and −2.5. All were low for oxides with empty d shells, and TASK averaged −0.7 in oxides and fluorides. VASP gives the levels, and our own scripts find the band edges. Any check in GPAW calls Libxc through a wrapper of our own for LAK and HLE17, and makes some of its PAW files afresh."}, "structure": {"cell": {"a": 3.555, "c": 17.177}, "sites": [["Co", "3a", 0, 0, 0], ["Cl", "6c", 0, 0, 0.2559]], "relaxed_in": "r²SCAN+U+rVV10 (U = 2.3 eV on Co)", "starting_structure": "a measured one from the Crystallography Open Database"}, "values": {"band_gap_in_mTASK_in_eV": 2.76, "excess_of_the_least_direct_gap_over_the_band_gap_in_mTASK_in_eV": 0.06}, "notes_on_the_results": {"notes": ["Band gap in mTASK, by VASP, on the structure and in the magnetic order that r²SCAN+U+rVV10 gave: 2.76 eV, indirect. The least direct gap is 2.81 eV. That is in the zone of the magnetic cell, which is twice as large as the crystal's primitive cell and folds its bands. It has no U, but was started by a run in r²SCAN with one, in the ground state's filling of the d orbitals, and kept that filling.", "Band gap in r²SCAN+U+rVV10 itself, by our DFT code in the ground state: 3.16 eV, indirect.", "Moments within atomic spheres in mTASK: Co 2.74 μB (r²SCAN+U+rVV10 has 2.67)."]}, "run_times": {"this_calculation": ["VASP, mTASK ground state and band-edge search, including its r²SCAN+U start (6 atoms, 100 k-points, spin-polarised): 5.1 min on 16 vCPUs (Intel Xeon)."]}}